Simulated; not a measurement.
{"formula": "AgCuMgF6", "space_group": "C2/c", "property": "altermagnetism and spin splitting", "method": {"name": "r²SCAN+U (U = 3 eV on Cu)", "program": "dft", "known_error": "Its classing of a given order agreed with a second analysis for all 137 antiferromagnets in our tests, so it is as sure as the calculated order and structure."}, "notes": ["The remaining notes are on the crystal's structure and ground state.", "r²SCAN+U can choose the wrong magnetic order, or give one to a crystal that really has none.", "Where Cu is beyond divalent, the gap and the moments can be false: r²SCAN with a U gave both to LaCuO₃, whose films are paramagnetic metals (Wang et al., arXiv:2504.07369, 2025).", "With a U, an order of the d orbitals can distort a crystal far more than it really does."], "caution": "The crystal's structure or ground state is in some doubt; see the notes after the results.", "values": {"is_altermagnet": false, "largest_spin_moment_within_a_sphere_μB": 0.82, "best_other_order_less_best_altermagnet_meV_per_magnetic_atom": -8.6}, "structure": {"cell": {"a": 5.374, "b": 8.861, "c": 9.452, "beta": 93.55}, "sites": [["Ag", "4a", 0, 0, 0], ["Cu", "4e", 0, 0.3457, 0.25], ["Mg", "4e", 0, 0.6839, 0.25], ["F", "8f", 0.1476, 0.4896, 0.8618], ["F", "8f", 0.161, 0.159, 0.8737], ["F", "8f", 0.1915, 0.1964, 0.352]], "relaxed_in": "r²SCAN+U (U = 3 eV on Cu)", "starting_structure": "a calculated one from the Alexandria database"}, "ground_state": {"method": "r²SCAN+U", "program": "dft", "energy_above_hull_meV_per_atom": 38, "magnetic_order": "antiferromagnetic"}, "notes_on_the_results": {"notes": ["In the calculated order, spins are opposed in all of the Ag–Cu pairs at 3.73 Å and in half at 3.87 Å. The real crystal's pattern can be another.", "It isn't an altermagnet, since a translation takes one spin's atoms to the other's, which makes the two spins' bands the same at every k-point. Of the orders that were searched, the best altermagnet lies 8.6 meV per Ag or Cu atom higher. That compares the best order of each sort on the structure and k-points of the search's rougher runs, and so leaves out what each gains by relaxing.", "The remaining notes are on the crystal's structure and ground state.", "The crystal's relaxation began in space group P-31c with 18 atoms in the primitive cell, and didn't keep that symmetry.", "The crystal has moments on Ag, which has no U, and in our tests on such compounds the gap in r²SCAN+U was typically a third of HSE06's."]}}